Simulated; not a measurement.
{"formula": "MoCr2", "space_group": "Fd-3m", "property": "orbital make-up of the electronic states", "method": {"name": "r²SCAN, with Löwdin's projections of the states", "program": "our DFT code", "known_error": "In our tests on 61 crystals, our DFT code and VASP agreed within 0.05 eV on a centre and 1 point on a share nine times in ten, but another choice of orbitals often changes a share by 10 to 60% of itself, and typically moves a centre by 0.1 eV, or by 0.3 for an early metal's d and 0.7 for a metal's p."}, "notes": ["Our DFT code projects the states on free atoms' orbitals, made orthogonal by Löwdin's method, and our own script averages over energy, so counts and shares are approximate.", "A shell's centre is the mean energy of the middle 80% of its filled states, over all its element's atoms, and its marks are the means around their 10% and 90% points. Its count includes its share of the bonds, so a formally empty shell has one too.", "Energies are from the Fermi level, and states are counted down to −17 eV. A shell may have gaps between its marks, so its centre is a mean and needn't be a level. Weight in a distant band can pull a mark far out, and the centre too.", "Densities of states are of both spins, and are converged to about 5%, except beside narrow peaks and in dips. Those at the Fermi level are averaged over about 0.1 eV, so beside a steep edge they take in its tail.", "The rest of the states lies in shells that aren't named, such as most elements' outer s, or in no orbital, as between the atoms. Most metals' empty p shells aren't projected on, so their neighbours' counts and shares take in part of that weight."], "structure": {"origin_choice": 2, "cell": {"a": 6.769}, "sites": [["Mo", "8a", 0.125, 0.125, 0.125], ["Cr", "16d", 0.5, 0.5, 0.5]], "relaxed_in": "r²SCAN", "starting_structure": "a calculated one from the Open Quantum Materials Database"}, "values": {"filled_shells": {"Mo 4d": {"electrons_per_atom": 5.2, "centre_eV": -2.53, "lower_mark_eV": -4.4, "upper_mark_eV": -0.5}, "Cr 3d": {"electrons_per_atom": 5.1, "centre_eV": -2.21, "lower_mark_eV": -4.1, "upper_mark_eV": -0.5}}, "states_at_the_fermi_level_per_eV_per_atom": 1.38, "mean_states_per_eV_per_atom_in_ranges_from_the_fermi_level": {"−1.5 to 0 eV": 1.0, "−0.3 to 0 eV": 1.52, "0 to 0.3 eV": 1.17, "0 to 1.5 eV": 1.15}, "shares_at_the_fermi_level_percent": {"Cr 3d": 55, "Mo 4d": 39, "the rest": 6}, "states_at_the_fermi_level_per_eV_per_atom_of_its_element": {"Mo 4d": 1.63, "Cr 3d": 1.14}}, "ground_state": {"method": "r²SCAN", "program": "our DFT code", "energy_above_hull_meV_per_atom": 305, "magnetic_order": "none"}, "notes_on_the_results": {"notes": ["Within 1.5 eV of the Fermi level the density of states, per eV and atom and averaged over about 0.1 eV, is highest (2.22) at +1.35 eV. Within 1.5 eV of the Fermi level it is lowest (0.42) at +1.00 eV."]}, "run_times": {"this_property": ["Our DFT code, r²SCAN single point with density of states (6 atoms, 9×9×9 k-mesh, 17×17×17 k-mesh for the density of states): 16 s on 4 vCPUs (AMD EPYC)."]}}